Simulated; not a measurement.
{"formula": "Sn3SeS3", "space_group": "Cmcm", "property": "band gap", "method": {"name": "HSE06, without phonons or spin–orbit coupling, but for the values that name the coupling", "program": "dft", "known_error": "In our tests HSE06 closed several narrow gaps, of up to 0.3 eV, and an optical one of 0.75 eV. A zero can also be false where the real crystal has a lower symmetry."}, "notes": ["The calculation keeps the crystal's symmetry, so it could miss a gap that needs orbitals or charges to order, or atoms to pair."], "values": {"band_gap_eV": 0.0, "band_gap_with_spin_orbit_eV": 0.0}, "structure": {"cell": {"a": 11.273, "b": 11.175, "c": 5.52}, "sites": [["Sn", "4c", 0, 0.1339, 0.25], ["Sn", "8g", 0.2456, 0.3763, 0.25], ["Se", "4c", 0, 0.3726, 0.25], ["S", "4c", 0, 0.8826, 0.25], ["S", "8g", 0.2382, 0.1243, 0.25]], "relaxed_in": "r²SCAN+rVV10", "starting_structure": "a calculated one from the Alexandria database"}, "ground_state": {"method": "r²SCAN+rVV10", "program": "dft", "energy_above_hull_meV_per_atom": 127, "band_gap_eV": 0.0, "band_gap_with_spin_orbit_eV": 0.0, "magnetic_order": "none"}, "notes_on_the_results": {"notes": ["When HSE06 is made self-consistent with spin–orbit coupling, there is still no gap."]}, "run_times": {"this_property": ["HSE06 single point with band energies (14 atoms, 54 k-points, bands at 10 k-points): 62 s on 16 vCPUs (Intel Xeon).", "r²SCAN+SOC single point with band energies (14 atoms, 72 k-points, with a search for the band edges over many further k-points): 32 s on 16 vCPUs (AMD EPYC).", "HSE06+SOC single point with band energies (14 atoms, 54 k-points, bands at 4 k-points): 11 min on 16 vCPUs (Intel Xeon).", "r²SCAN single point (14 atoms, 24 k-points): 14 s on 4 vCPUs (Intel Xeon).", "r²SCAN single point (14 atoms, 250 k-points): 29 s on 16 vCPUs (Intel Xeon).", "r²SCAN single point with band energies (14 atoms, 128 k-points, bands at 125 k-points): 11 s on 16 vCPUs (AMD EPYC).", "Together these used 3.5 vCPU-hours."]}}